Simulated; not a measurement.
{"step": "H2* → 2 H*", "covered_by": "Cl*, 9 in the cell, or 7.8 a nm²", "face": "NiSi₂(111)", "about": "Part of a network of reactions for the thermal atomic layer deposition of NiSi2 on itself. The slab was cut from the crystal at rev-vdW-DF2's lattice (a = 5.437 Å), and is 10.9 Å thick, with its lowest 50% of atoms held and Si outermost. In rev-vdW-DF2 it had the lowest surface energy of 18 endings of 9 low-index faces that aren't polar, each in its smallest cell, at chemical potentials midway between those of the film's equilibria with its two neighbouring solids. In rev-vdW-DF2's tests of this slab with Cl, CO and an adatom, a finer k-mesh than the energies' moved an energy of adsorption by up to 0.02 eV (2.5%), a wider cell (where the site was the same) by 0.009 eV (1.1%), and more held layers by 0.01 eV (1.2%), where the percentages are of those energies' mean size.", "method": "Plane-wave PAW DFT in our DFT code. rev-vdW-DF2 made the structures and vibrations, from starts that learned potentials proposed, and r²SCAN+rVV10, optB88-vdW and RPBE are single points on those structures. optB88-vdW is close kin to rev-vdW-DF2, so their agreement shows little. RPBE has no dispersion, so it binds large fragments too weakly, to the slab and to each other. A star marks what is adsorbed. Energies are electronic, with no zero-point energy unless they say so. PET-MAD ran with D3 dispersion. The slab is Ni36Si72, with its lowest 54 atoms held, in a cell of 1.15 nm² by 30 Å, with a dipole correction. Its k-mesh is 2×2 shifted for structures and 3×3 shifted for energies, which are extrapolated from a Gaussian smearing of 0.2 eV. Each energy had a search for lower electronic states. rev-vdW-DF2's also tested for a magnet, and the other methods have spin only where it found one. In a bond or a structure the slab's atoms are marked (s) and the layer's (l), and z is from the slab's highest atom under the layer alone. Atoms count as bonded within 1.22 times the sum of their covalent radii plus 0.1 Å, and hollows of different stacking aren't told apart. Wavenumbers are with the slab held still, so by the reduced mass the stretch of a bond to one of its atoms is too low, by up to about half where that atom is much the lighter. The layer is held still too, so the stretch of a heavy atom's bond to one of its light atoms can be several times too low. The layer's copies are spectators, and whatever the equation names is added to them. Every structure has that same count, which stay whole on the slab but are arranged anew, and its energy is taken against the layer alone, as its own search arranged it, which needn't be the lowest way. What is added can squeeze the spectators into the rest of a small cell, which can cost more than on a wide face at this coverage. Only a metal atom that is added, bare or in a complex, may bond to spectators, and not if one of its ligands is their like. Any other bond to one counts as another species, and so as another step. Whether such a layer would form, or last at a process's temperature, isn't tested here. Each reactant and product is at its lowest found, in a cell of its own with the whole layer. But H2* was sought by landing the free molecule, so a lower form may lie behind a barrier. A path may pass through such a form, and the values still count from the given one.", "the_layer_alone_in_rev-vdW-DF2": {"copies_by_their_bonds": {"Cl to 1 Si": 9}}, "search": "The learned potential PET-MAD began 18 scans and 40 guesses with the bonds half made, tried tops in 64 further arrangements of the spectators, and refined the lowest. DFT tried 1 of its lowest paths, and a lower one may exist. Moves between sites, of the spectators too, are taken to be faster than the step.", "known_errors": ["Against 15 barriers of small molecules on Ru, Rh, Ir and NiAl, derived from measurements (three are those of functionals that match molecular beams, one of them RPBE), the mean absolute error was 0.41 eV (46% of the mean size) in rev-vdW-DF2, 0.50 (55%) in r²SCAN+rVV10, 0.35 (39%) in optB88-vdW and 0.16 (18%) in RPBE. On average rev-vdW-DF2 put the 7 from the gas 0.56 eV (77%) too low, the 5 splittings on the surface 0.29 eV (31%) too low and the 3 recombinations 0.28 eV (22%) too high. In rev-vdW-DF2, 29 differences between them of over 0.2 eV (0.87 on average) were 58% off, and 86% had the right sign. So rev-vdW-DF2 missed our pass mark (0.2 eV and 25%, with differences under 50% off and 85% right in sign). RPBE met it. Trends between faces are barely tested. No measured case had a halogen, a precursor or a large ligand, or was on Mo or a silicide.", "That check is of clean faces. Among spectators only two values were checked, water's binding among O on Ru and CO's barrier to burning among O on Rh (with 0.44 of a layer, against the measured 0.5), and the mean absolute error was 0.18 eV (20% of the mean size) in rev-vdW-DF2, 0.33 (37%) in r²SCAN+rVV10, 0.18 (21%) in optB88-vdW and 0.27 (30%) in RPBE. These are too few for a pass.", "A lower arrangement may exist. A fragment that is no step's reactant has seldom had such a start.", "Of 161 random states and tops on covered faces, a search twice as long from another seed found one lower by over 0.1 eV for 29 (18%), by 1.12 eV at most, and only a higher one for 25. It found one for 1 of the 2 that had none.", "In 14 random cases with no spin in the narrower cells, VASP's r²SCAN+rVV10 gave the saddles' heights over their two ends within 0.008 eV of this program's on average (1.0% of their mean size), and 0.04 eV at worst."], "outcome": "The top is a saddle that was converged on DFT's forces, with a negative curvature along its mode. DFT relaxations from its two sides gave the structures before and after it. Those could stop at 0.05 eV/Å, so either may be a shelf and no true minimum. It's the highest point of a path of several stages, not all of which DFT followed. The reactants are still whole on both sides of this saddle, so it only changes how they're bound. A further search went on from there towards the products, and its top lies 0.09 eV lower in rev-vdW-DF2.", "top_above_the_reactants_eV": {"covered": {"rev-vdW-DF2": 1.12, "r²SCAN+rVV10": 1.09, "optB88-vdW": 1.18, "RPBE": 1.44, "range": "0.35 eV, 29% of their mean size (0.09 eV without RPBE)"}, "clean": {"rev-vdW-DF2": 0.8, "r²SCAN+rVV10": 0.79, "optB88-vdW": 0.83, "RPBE": 0.91}}, "top_above_the_free_molecule_eV": {"covered": {"rev-vdW-DF2": 1.08, "r²SCAN+rVV10": 1.05, "optB88-vdW": 1.12, "RPBE": 1.45, "range": "0.40 eV, 34% of their mean size (0.07 eV without RPBE)", "signs": "agree"}, "clean": {"rev-vdW-DF2": 0.75, "r²SCAN+rVV10": 0.74, "optB88-vdW": 0.76, "RPBE": 0.92}}, "top_above_the_products_eV": {"covered": {"rev-vdW-DF2": 0.8, "r²SCAN+rVV10": 0.88, "optB88-vdW": 0.77, "RPBE": 0.9, "range": "0.13 eV, 16% of their mean size (0.11 eV without RPBE)"}, "clean": {"rev-vdW-DF2": 1.32, "r²SCAN+rVV10": 1.58, "optB88-vdW": 1.36, "RPBE": 1.36}}, "reaction_energy_eV": {"covered": {"rev-vdW-DF2": 0.32, "r²SCAN+rVV10": 0.22, "optB88-vdW": 0.41, "RPBE": 0.54, "range": "0.32 eV, 86% of their mean size (0.19 eV without RPBE)", "signs": "agree"}, "clean": {"rev-vdW-DF2": -0.52, "r²SCAN+rVV10": -0.79, "optB88-vdW": -0.54, "RPBE": -0.45}}, "rise_of_the_top_from_the_clean_face_eV": {"rev-vdW-DF2": 0.33, "r²SCAN+rVV10": 0.31, "optB88-vdW": 0.36, "RPBE": 0.52, "range": "0.21 eV, 55% of their mean size (0.05 eV without RPBE)", "signs": "agree"}, "rates": {"about": "By transition-state theory, at kT/h over the highest in free energy of the top and the two sides, with no tunnelling, diffusion or count of equivalent paths. Where two fragments meet, a constant is per site, and is to be multiplied by both coverages. The adsorbate's atoms vibrate harmonically on a rigid slab, with imaginary modes and those under 50 cm⁻¹ raised to that, which understates the entropy of what is loosely bound. They leave out the layer's own vibrations and the entropy of its arrangements.", "°C": [200, 300, 400], "forward": {"rev-vdW-DF2_zero_point_change_to_the_top_eV": 0.04, "rev-vdW-DF2_prefactor_over_the_top_at_300_°C_per_s": "1.6e+11", "log10_rate_constant_per_s": {"rev-vdW-DF2": [-1.0, 1.1, 2.5], "r²SCAN+rVV10": [-0.7, 1.3, 2.7], "optB88-vdW": [-1.7, 0.5, 2.1], "RPBE": [-4.5, -1.8, 0.1], "range": [3.8, 3.1, 2.6], "range_without_RPBE": [1.0, 0.8, 0.6]}}, "backward": {"rev-vdW-DF2_zero_point_change_to_the_top_eV": -0.05, "rev-vdW-DF2_prefactor_over_the_top_at_300_°C_per_s": "1.7e+14", "log10_rate_constant_per_s": {"rev-vdW-DF2": [6.1, 7.6, 8.7], "r²SCAN+rVV10": [5.3, 7.0, 8.2], "optB88-vdW": [6.4, 7.9, 8.9], "RPBE": [5.0, 6.7, 8.0], "range": [1.4, 1.2, 0.9], "range_without_RPBE": [1.1, 0.9, 0.7]}}, "from_the_gas": {"about": "Of an ideal gas that is trapped at every collision, and then either leaves or takes this step, on 15 sites a nm². It assumes a free way to where the path begins, which may be a ready hole in the layer, so the real chance may be orders of magnitude lower.", "collisions_per_site_and_s_at_10_Pa": [57000.0, 52000.0, 48000.0], "log10_chance_per_collision_if_the_way_in_is_free": {"rev-vdW-DF2": [-12.5, -10.4, -8.8], "r²SCAN+rVV10": [-12.3, -10.2, -8.7], "optB88-vdW": [-13.0, -10.8, -9.2], "RPBE": [-16.5, -13.7, -11.6], "range": [4.2, 3.5, 2.9], "range_without_RPBE": [0.7, 0.6, 0.5]}}}, "in_rev-vdW-DF2": {"apart": {"H2*": "it lies clear of the slab", "H*": "H to 1 Ni and 1 Si"}, "along_the_path": {"before": {"eV_against_the_top_on_the_structures_mesh": -1.07, "parting_H1–H2_Å": 0.75, "bonded": "it lies clear of the slab"}, "top": {"eV_against_the_top_on_the_structures_mesh": 0.0, "parting_H1–H2_Å": 0.77, "bonded": "no bond to the slab"}, "after": {"eV_against_the_top_on_the_structures_mesh": -0.18, "parting_H1–H2_Å": 0.87, "bonded": "H to 1 Ni (×2)"}}, "at_the_top": {"bonds_to_the_slab_Å": "none, and the nearest contact is 2.06 Å", "own_bonds_Å": {"H1–H2": 0.77}, "bader_charge_e": 0.01, "bader_charges_e": {"H1": 0.02, "H2": -0.01}, "work_function_eV": {"the_layer_alone": 5.79, "with_it": 5.69}, "wavenumbers_cm-1": "339i 109i 185 588 602 3920", "to_the_nearest_spectators_Å": ["H1–Cl(l) 2.32", "H2–Cl(l) 2.44", "H2–Cl(l) 2.62"], "structure_Å": "H1 0.00 0.00 1.44; H2 -0.52 0.56 1.38; Cl(l) 2.00 -1.01 2.06; Cl(l) -0.24 2.89 2.05; Cl(l) -2.50 -1.02 2.05"}}, "notes": ["The two faces' tops are bound in unlike ways, so their difference includes a change of path."], "doubts": ["Some of these results are doubtful; see the notes after them."], "notes_on_the_results": {"doubts": ["The top has a second imaginary mode, of 109i cm⁻¹, so a lower structure may lie near."]}, "run_times": ["a search for a fragment's layers with the learned potential PET-MAD (126 atoms): 3,204 s on 16 vCPUs (AMD EPYC).", "anneals by molecular dynamics, and relaxations with a learned potential, and not DFT (117 atoms): 28 s on one shared H100.", "relaxations with a learned potential, and not DFT (117 atoms): 1 s on one shared H100.", "rev-vdW-DF2 relaxation of a slab in our DFT code, 2 runs (117 atoms): 87 to 210 s each on 16 vCPUs (AMD EPYC, Intel Xeon).", "rev-vdW-DF2 single point on a slab in our DFT code, with a search for lower electronic states, 4 runs (117 to 119 atoms): 42 to 847 s each on 16 vCPUs (AMD EPYC, Intel Xeon).", "a search for a fragment's poses with the learned potential PET-MAD (110 atoms): 163 s on 16 vCPUs (Intel Xeon).", "a search for a step's saddles with the learned potential PET-MAD, 3 runs (110 to 119 atoms): 1,164 to 3,082 s each on 16 vCPUs (AMD EPYC, Intel Xeon).", "a search for a fragment's poses among spectators with the learned potential PET-MAD (119 atoms): 286 s on 16 vCPUs (Intel Xeon).", "rev-vdW-DF2 search for a saddle and its ends in our DFT code, with the learned potential PET-MAD choosing the steps, 2 runs (119 atoms): 472 to 759 s each on 16 vCPUs (AMD EPYC).", "r²SCAN+rVV10 single point on a slab in our DFT code, with a search for lower electronic states, 2 runs (117 to 119 atoms): 245 to 270 s each on 16 vCPUs (AMD EPYC, Intel Xeon).", "optB88-vdW single point on a slab in our DFT code, with a search for lower electronic states, 2 runs (117 to 119 atoms): 77 to 88 s each on 16 vCPUs (AMD EPYC).", "RPBE single point on a slab in our DFT code, with a search for lower electronic states, 2 runs (117 to 119 atoms): 54 to 229 s each on 16 vCPUs (AMD EPYC, Intel Xeon).", "rev-vdW-DF2 force constants of an adsorbate by finite differences in our DFT code (119 atoms): 297 s on 16 vCPUs (Intel Xeon)."]}